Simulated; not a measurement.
{"formula": "Cs2Ni3S4", "space_group": "P6_3/mmc", "property": "point defect", "of": {"defect": "Ba on Cs's site"}, "method": {"name": "DD-RSH-CAM supercell at one k-point, with the atoms held where r²SCAN+rVV10 left them after a search in PBEsol, and corrected for its size", "program": "VASP 6.6.1, with our DFT code for the band gap and the permittivities, and pydefect 0.10.1 for the correction", "known_error": "Seventeen donors' levels were 0.19 eV from measured ones on average, but the six deeper than 0.1 eV were 0.4 off and the worst 1.7."}, "notes": ["Charges from +1 to −1 were calculated, in a supercell of 54 atoms whose images lie 10.1 Å apart. There, at one mean-value k-point, away from Γ, VASP relaxed ten defect structures with PBEsol, and then, with r²SCAN+rVV10, the best at each charge that the defect held. A relaxation stops, often at its first step in the second functional, once it is predicted to gain under 4 meV more in the first or 8 meV in the second, and that gain is counted. One that runs out of steps may have up to 50 meV left. The size correction (after Kumagai and Oba) uses a static permittivity of 6.4 to 8.9 by axis.", "VASP then ran DD-RSH-CAM on three of the defect's structures and on the perfect cell, with the atoms held. Those are the states that were stable in r²SCAN or might become so, and the hybrid hasn't tested any other charge. The valence-band top is the perfect cell's highest level, moved by r²SCAN's step from its k-point to the true top, and the gap of 4.3 eV is DD-RSH-CAM's by our DFT code. DD-RSH-CAM's share of exact exchange falls from 100% at short range to 16% at long range, which is the inverse of the crystal's electronic permittivity, and is half way between at 0.4 Å. Where a band edge is made of d levels whose shell isn't full, DD-RSH-CAM's gap can be far too wide: by 1 to 3 eV in the monoxides from MnO to NiO (Liu et al., 2020, J. Phys.: Condens. Matter 32, 015502). In our tests it is 0.7 eV too wide in TiO₂, whose shell is empty, and in LiCoO₂, whose cobalt has no moment, it is 6.5 eV where HSE06 gives 4.2.", "The remaining notes are on the crystal's structure and ground state.", "The gap in r²SCAN+rVV10 is typically 20 to 30% too narrow, by our tests."], "caution": "Some of these results are doubtful; see the notes after them.", "structure": {"cell": {"a": 5.81, "c": 14.951}, "sites": [["Cs", "4f", "1/3", "2/3", 0.0877], ["Ni", "6h", 0.8337, 0.6674, 0.25], ["S", "4e", 0, 0, 0.1548], ["S", "4f", "1/3", "2/3", 0.6548]], "relaxed_in": "r²SCAN+rVV10", "starting_structure": "a calculated one from the Materials Project"}, "values": {"stable_charges": null, "transition_levels": null}, "ground_state": {"method": "r²SCAN+rVV10", "program": "our DFT code", "energy_above_hull_meV_per_atom": 0, "magnetic_order": "none"}, "notes_on_the_results": {"notes": ["Its levels in DD-RSH-CAM aren't settled, since not every run finished soundly.", "Counting from the valence-band top, the study from r²SCAN+rVV10's energies, in HSE06's gap of 2.4 eV, has (+1/0) at 1.61 eV. That puts (+1/0) 0.77 eV below HSE06's conduction-band bottom. That study's energy at a charge of 0 isn't plain r²SCAN's, whose self-interaction tends to spread a carrier. The trapped electron's energy is taken from its orbital, as calculated in the same structure without that carrier. Not all of that study's levels are settled.", "These further numbers aren't settled. DD-RSH-CAM has only a state at a charge of +1, and so no level.", "Another form of this crystal is 3 meV per atom lower, so this one may be unstable to a distortion that this supercell can't hold."]}, "run_times": {"this_property": ["Our DFT code, r²SCAN DFPT permittivity and Born charges with their ground state (18 atoms, 81 k-points, further k-points of its own for the field's response): 18 s on 16 vCPUs (AMD EPYC).", "Our DFT code, RPA@r²SCAN dielectric matrix at one q-point with its ground state (18 atoms, 4 k-points, 1,823 empty bands, 150 eV screening cutoff): 68 s on 16 vCPUs (AMD EPYC).", "Our DFT code, DD-RSH-CAM single point (18 atoms, 50 k-points): 2.5 min on 16 vCPUs (AMD EPYC).", "Our DFT code, DD-RSH-CAM's screened stand-in single point with band energies (18 atoms, 50 k-points, bands at 3 k-points): 4.3 min on 16 vCPUs (AMD EPYC).", "Our DFT code, r²SCAN single point, 2 runs (18 atoms): 14 s (32 k-points) and 19 s (147 k-points) on 4 vCPUs (AMD EPYC).", "Our DFT code, r²SCAN single point with band energies, 3 runs (18 atoms, 32 k-points): from 10 s (bands at 33 k-points) to 11 s (bands at 42 k-points) on 16 vCPUs (AMD EPYC), summing to 31 s.", "Our DFT code, HSE06 single point with band energies (18 atoms, 50 k-points, bands at 3 k-points): 3.4 min on 16 vCPUs (AMD EPYC).", "Our DFT code, r²SCAN single point with band energies (18 atoms, 50 k-points, bands at 4 k-points): 12 s on 4 vCPUs (AMD EPYC).", "Our DFT code, r²SCAN DFPT Γ-point phonons, permittivity and Born charges with their ground state (18 atoms, 81 k-points, further k-points of its own for the field's response): 85 s on 16 vCPUs (AMD EPYC).", "pydefect, finite-size charge corrections, 16 runs: 2 to 3 s each on 4 vCPUs, summing to 39 s.", "Its runs, timed or not, include those on the perfect crystal, and the semilocal search for the defect's structures."]}}